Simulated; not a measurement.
{"formula": "RuRh4Al5", "space_group": "P4/mmm", "property": "optical response and colour of a metal", "method": {"name": "r²SCAN", "program": "dft", "known_error": "In our tests on 21 metals, its reflectance near 633 nm missed the measured one by 4 percentage points in the median, but by 19 to 28 in copper, TiN and AuAl₂, and in an earlier test by 38 in VN."}, "notes": ["The spectrum is that of independent particles, without local fields or spin–orbit coupling. The free electrons' damping isn't calculated, but taken as 0.1 eV. The transitions between bands are smeared by 0.1 eV, and their lifetimes, which would smooth peaks and dips, are left out.", "A reflectance is a flat surface's at normal incidence, and the colour is that of its mirror reflection in daylight. They and ε are means over polarisations. The film is free-standing and has that mean ε, and the sunlight is AM1.5G. The sphere is far smaller than the wavelength, and a value for a range is a mean over photon energy.", "The lowest plasmon is taken as the first energy at which ε₁ rises through zero with an ε₂ under 2, or under 5 if that zero is sharp. The strongest peak of energy loss can lie far higher. Over 8 eV ε₁ often grazes zero, so the plasmon can be many eV wide, and another zero could have counted. Its energy hasn't been tested against measurement."], "structure": {"cell": {"a": 2.981, "c": 14.854}, "sites": [["Ru", "1a", 0, 0, 0], ["Rh", "2g", 0, 0, 0.2012], ["Rh", "2g", 0, 0, 0.4003], ["Al", "1d", 0.5, 0.5, 0.5], ["Al", "2h", 0.5, 0.5, 0.0957], ["Al", "2h", 0.5, 0.5, 0.2981]], "relaxed_in": "r²SCAN", "starting_structure": "a calculated one from the Open Quantum Materials Database"}, "values": {"unscreened_plasma_energy_of_free_electrons_eV": 4.34, "least_unscreened_plasma_energy_over_polarisations_eV": 4.2, "polarisation_of_plasmon_and_onset": "none, as they are those of the mean ε", "lowest_plasmon_eV": 20.19, "interband_onset_eV": null, "reflectance_percent": {"450 nm": 43, "550 nm": 45, "633 nm": 50, "650 nm": 51}, "permittivity_at_633_nm": {"ε1": -0.48, "ε2": 16}, "interband_ε2": {"0.5 eV": 45, "0.75 eV": 23, "1 eV": 21, "1.25 eV": 22, "1.5 eV": 20, "2 eV": 15, "3 eV": 12, "5 eV": 5.5}, "plasmonic_quality_−ε1/ε2_at_633_nm": 0.03, "colour_CIELAB": {"L*": 74, "a*": 2, "b*": 4, "C*": 4}, "sunlight_absorbed_by_an_opaque_piece_percent": 46, "daylight_through_a_10_nm_film_percent": 32, "width_of_hyperbolic_range_eV": 0.0, "absorption_of_a_small_sphere_in_water_um2_per_um3": {"400 to 700 nm": 18, "700 to 1350 nm": 6.7}, "mean_interband_ε2_from_800_to_2500_nm": 24}, "ground_state": {"method": "r²SCAN", "program": "dft", "energy_above_hull_meV_per_atom": 16, "magnetic_order": "none"}, "notes_on_the_results": {"notes": ["The free electrons' plasma energy is 4.34 eV (4.4 across c and 4.2 along c). The mean ε₁ first rises through zero at 2.09 eV, but with an ε₂ of 14 that is too damped to count as a plasmon. The lowest zero that is sharp, or has little loss, is the plasmon at 20.19 eV.", "Up to 8 eV, the mean ε₂ of the transitions between bands has a local peak of 8.2 at 6.6 eV. It is already over 1 at 0.3 eV, the lowest energy that is looked at, so no onset is given. A clear window, in which it stays under 1 just above the plasmon, is looked for only where the plasmon lies under 5 eV.", "The absorption of a small sphere of it in water has no strong, clear peak between 0.5 and 5 eV, but rises to 53 μm² per μm³ by 5 eV. The sphere's plasmon needs ε₁ near −3.5 and a small ε₂.", "From 3.91 eV to 4.19 eV, ε₁ is negative for one polarisation and positive for another, and that is the widest of several such stretches. But to count as hyperbolic it has to be larger in size than ε₂ in both, and no such range is 0.05 eV wide. Within that stretch it comes nearest at 3.97 eV, where ε is −0.15 + 8.3i across c and 0.15 + 8.9i along c."]}, "run_times": {"this_property": ["r²SCAN single point with independent-particle optics (10 atoms, 400 k-points, 118 bands, k·p interpolation between the k-points): 92 s on 4 vCPUs (AMD EPYC)."]}}